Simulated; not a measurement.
{"formula": "FeVO4", "space_group": "P2/c", "property": "lattice thermal conductivity", "of": {"temperature_K": 300}, "method": {"name": "harmonic phonons by finite displacements in r²SCAN+U", "program": "Our DFT code for the forces and phonopy 4.13 for the interpolation, with our own scripts for the force constants and sums", "known_error": "In our tests of r²SCAN, 11 of 136 crystals with a measured structure had an imaginary mode, and in 7 crystals whose lowest mode was at 20i to 73i cm⁻¹, VASP's lay within 9 cm⁻¹ of it."}, "notes": ["Wavevectors q are in the reciprocal axes of the conventional cell.", "The remaining notes are on the crystal's structure and ground state.", "In our tests on oxides, the gap in r²SCAN with a U missed measured ones by 0.5 eV on average, and was about as often too wide as too narrow.", "r²SCAN+U can choose the wrong magnetic order, or give one to a crystal that really has none."], "caution": "Some of these results are doubtful; see the notes after them.", "structure": {"cell": {"a": 4.504, "b": 5.512, "c": 4.796, "beta": 90.55}, "sites": [["Fe", "2e", 0, 0.1818, 0.25], ["V", "2f", 0.5, 0.6808, 0.25], ["O", "4g", 0.242, 0.124, 0.597], ["O", "4g", 0.28, 0.389, 0.0636]], "relaxed_in": "r²SCAN+U (U = 2.5 eV on Fe and 1 eV on V)", "starting_structure": "a calculated one from the Open Quantum Materials Database"}, "values": {"conductivity_W_per_m_K": null}, "ground_state": {"method": "r²SCAN+U", "program": "our DFT code", "energy_above_hull_meV_per_atom": 31, "magnetic_order": "antiferromagnetic"}, "notes_on_the_results": {"notes": ["No conductivity was calculated, since the Boltzmann equation needs every phonon to be real.", "There are imaginary modes at 1 of the 8 wavevectors that were calculated. The lowest calculated mode is 40i cm⁻¹ at q = (0, 1/2, 0). It has 46% of its kinetic energy on V, 39% on Fe and 15% on O. V moves furthest. So the crystal would distort at 0 K, unless zero-point motion prevents it. Heat can make such a structure stable, which harmonic phonons can't show.", "The remaining notes are on the crystal's structure and ground state.", "Another structure of this formula, a measured one (COD 1525160) in space group P-1, lies 30 meV per atom below the crystal."]}, "run_times": {"this_property": ["Our DFT code, r²SCAN+U single point, 85 runs (spin-polarised): from 26 s (24 atoms, 128 k-points) to 3.1 min (48 atoms, 64 k-points) on 16 vCPUs, summing to 2.5 h.", "Our DFT code, PBEsol+U single point (24 atoms, 40 k-points, spin-polarised): 20 s on 4 vCPUs (AMD EPYC).", "Our DFT code, PBEsol+U single point (24 atoms, 180 k-points, spin-polarised): 18 s on 16 vCPUs (AMD EPYC).", "Our DFT code, PBEsol+U relaxation (24 atoms, 40 k-points, spin-polarised, 6 steps): 19 s on 16 vCPUs (AMD EPYC).", "Our DFT code, PBEsol+U single point with band energies, 3 runs (24 atoms, 180 k-points, spin-polarised): from 20 s (bands at 11 k-points) to 39 s (bands at 97 k-points) on 16 vCPUs (AMD EPYC), summing to 80 s.", "Our DFT code, PBEsol+U DFPT permittivity and Born charges with their ground state (24 atoms, 72 k-points, 256-point k-mesh for the field's response in a reduced basis, spin-polarised): 5.7 min on 16 vCPUs (AMD EPYC).", "phonopy, phonon spectrum and thermal properties from given force constants (12 atoms): 5 s on 4 vCPUs (AMD EPYC).", "phonopy, phonon density of states from given force constants (12 atoms): 3 s on 4 vCPUs (AMD EPYC).", "Together these used 42 vCPU-hours."]}}